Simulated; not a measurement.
{"formula": "BeGeSb2", "space_group": "I-42d", "property": "thermal expansion", "method": {"name": "the quasi-harmonic approximation to first order (Grüneisen's relation), by finite displacements in r²SCAN+rVV10", "program": "The DFT code for the forces and stresses, with our own scripts for the phonons and their sums", "known_error": "In our test of r²SCAN on 31 insulators without moments, mostly simple and all bonded in three dimensions, the mean coefficient near 300 K was typically 9% from the measured one, and nine in ten were within 20%, while the seven whose axes were compared, all uniaxial, were typically 1 × 10⁻⁶/K off along an axis and 4 at worst, which a crystal that expands more may exceed."}, "notes": ["The phonons are frozen waves at 3 special wavevectors, in supercells of up to 32 atoms, with the crystal pulled and pushed by up to 0.8%.", "The modes and the stiffness are kept as at 0 K, so above 300 K a real crystal's coefficient usually rises further than these do.", "The full quasi-harmonic approximation, which lets the crystal soften as it swells and here, as a simplification, takes each frequency as a straight line in the strain, is no surer than the first order.", "The listed modes are at the volume of 0 K, and their Grüneisen parameters are for pressure from all sides. A single mode's is less sure than a group's, above all at a low frequency.", "Left out are defects, melting and other changes of phase, and any anharmonicity beyond the modes' shift with strain.", "A mean coefficient is over the directions, and at one temperature unless a range is named. The bulk moduli are Reuss's bound. Those at 0 and 300 K are the static lattice's at those temperatures' volumes, so they have only the softening that comes from swelling. The modes are grouped by frequency, and their Grüneisen parameters are weighted by heat capacity. Those, the thermal pressures and any compliances are at the volume of 0 K with zero-point motion, and the mean coefficient is the thermal pressure over three times the modulus there.", "Wavevectors q are in the reciprocal axes of the conventional cell.", "The values leave out spin–orbit coupling.", "The remaining notes are on the crystal's structure and ground state.", "With spin–orbit coupling a gap in r²SCAN+rVV10 is usually too narrow, so it needn't be nearer the real one than the gap without."], "caution": "The crystal's structure or ground state is in some doubt; see the notes after the results.", "structure": {"cell": {"a": 5.845, "c": 11.744}, "sites": [["Be", "4a", 0, 0, 0], ["Ge", "4b", 0, 0, 0.5], ["Sb", "8d", 0.22, 0.25, 0.125]], "relaxed_in": "r²SCAN+rVV10", "starting_structure": "a calculated one from the Alexandria database"}, "values": {"mean_linear_expansion_at_300_K_1e-6_per_K": 6.5, "expansion_by_axis_at_300_K_1e-6_per_K": {"a": 6.5, "b": 6.5, "c": 6.5}, "thermal_pressure_by_axis_at_300_K_MPa_per_K": {"a": 1.1, "b": 1.1, "c": 1.1}, "compliances_at_0_K_per_TPa": {"S11 + S12": 9.12, "S13": -3.48, "S33": 12.7}, "mean_linear_expansion_by_temperature_1e-6_per_K": {"100 K": 2.6, "200 K": 5.2, "300 K": 6.5, "400 K": 7.1, "500 K": 7.4, "700 K": 7.7, "1000 K": 7.8, "1300 K": 7.9}, "mean_linear_expansion_from_300_to_1000_K_1e-6_per_K": 7.5, "fully_quasi_harmonic_expansion_at_300_K_1e-6_per_K": 6.6, "mean_gruneisen_parameter_at_300_K": 0.79, "mean_frequency_by_third_of_the_modes_cm-1": {"lowest": 76, "middle": 180, "highest": 413}, "gruneisen_parameter_by_third_of_the_modes": {"lowest": 0.1, "middle": 1.1, "highest": 1.4}, "part_of_mean_expansion_by_third_of_the_modes_1e-6_per_K": {"lowest": 0.2, "middle": 3.1, "highest": 3.2}, "thermal_pressure_at_300_K_MPa_per_K": 1.1, "zero_point_swelling_percent_of_volume": 0.56, "volume_at_300_K_Å3_per_atom": 25.3, "density_at_300_K_g_per_cm3": 5.33, "static_bulk_modulus_GPa": 60, "bulk_modulus_at_0_K_GPa": 59, "bulk_modulus_at_300_K_GPa": 58, "heat_capacity_at_constant_pressure_at_300_K_J_per_K_mol_atoms": 22.1, "specific_heat_at_300_K_J_per_g_K": 0.272, "calculated_wavevectors": [{"at": "q = (1/4, 0, 1/4)", "percent_of_zone": 25.0, "modes_as_cm-1_and_gruneisen_parameter": [[38, 0.3], [45, 0.5], [65, 0.9], [78, -0.2], [82, -0.3], [88, -0.1], [94, 0.0], [102, 0.2], [112, 0.2], [141, 1.1], [145, 1.2], [152, 1.1], [216, 1.17], [219, 1.15], [223, 1.23], [223, 1.21], [233, 1.09], [233, 1.1], [449, 1.63], [453, 1.61], [474, 1.51], [475, 1.53], [490, 1.66], [494, 1.61]]}, {"at": "q = (1/4, 0, 3/4)", "percent_of_zone": 25.0, "modes_as_cm-1_and_gruneisen_parameter": [[54, 0.1], [65, 0.1], [72, -0.2], [75, -0.1], [78, -0.3], [82, -0.2], [89, 0.1], [101, 0.4], [104, 0.7], [131, 1.1], [150, 1.1], [153, 1.1], [218, 1.15], [220, 1.14], [224, 1.26], [226, 1.22], [233, 1.07], [236, 1.07], [454, 1.65], [458, 1.61], [470, 1.51], [474, 1.49], [491, 1.64], [493, 1.62]]}, {"at": "q = (1/2, 1/4, 1/4)", "percent_of_zone": 50.0, "modes_as_cm-1_and_gruneisen_parameter": [[59, -0.3], [62, -0.1], [67, -0.1], [69, -0.1], [78, 0.2], [82, 0.0], [90, 0.2], [106, 0.3], [122, 1.0], [140, 1.1], [144, 1.1], [149, 1.0], [216, 1.14], [220, 1.11], [226, 1.22], [229, 1.14], [230, 1.15], [234, 1.08], [455, 1.63], [461, 1.55], [467, 1.57], [473, 1.5], [491, 1.65], [495, 1.64]]}]}, "ground_state": {"method": "r²SCAN+rVV10", "program": "dft", "energy_above_hull_meV_per_atom": 15, "magnetic_order": "none"}, "notes_on_the_results": {"notes": ["As a check, another set that samples the zone more coarsely (3 special wavevectors, in supercells of up to 32 atoms) gives a mean coefficient of 6.3 × 10⁻⁶/K and a mean Grüneisen parameter of 0.76, both at 300 K. Along an axis the two sets' coefficients differ by up to 0.6 × 10⁻⁶/K. Both sets were chosen by the learned potentials PET-OMAD and PET-MAD, which give 8.4 and 6.3 × 10⁻⁶/K for the mean coefficient at 300 K, on structures that the potentials relaxed and DFT didn't.", "In the coarser set of wavevectors, the Grüneisen parameters of the groups of modes differ by up to 0.09, and their mean frequencies by up to 1%.", "Modes with a negative Grüneisen parameter cancel 4% of what the rest adds to the mean coefficient. In the coarser set that share is 7%.", "In DFT the crystal has no imaginary mode at the wavevectors that were calculated for these numbers, near the volume that zero-point motion gives it. The electrons are smeared by 0.25 eV, which can hide an instability that comes from states near the Fermi level. The crystal is stable throughout the zone in the learned potentials PET-OMAD, PET-MAD and PET-OMat, on structures that the potentials relaxed and DFT didn't.", "A separate calculation of its harmonic spectrum, by frozen waves, found no imaginary mode at its own wavevectors.", "The remaining notes are on the crystal's structure and ground state.", "In r²SCAN+rVV10, a gap as narrow as this crystal's is often half the real one, or less."]}, "run_times": {"this_property": ["The learned potential PET-OMAD, relaxation, and quasi-harmonic phonons in supercells (8-atom unit cell): 2.0 min on 4 vCPUs (AMD EPYC).", "The learned potential PET-MAD, relaxation, and quasi-harmonic phonons in supercells (8-atom unit cell): 3.1 min on 4 vCPUs (AMD EPYC).", "The learned potential PET-OMat, relaxation, and quasi-harmonic phonons in supercells (8-atom unit cell): 2.6 min on 4 vCPUs (AMD EPYC).", "r²SCAN+rVV10 single point, 12 runs (8 atoms, 432 k-points): 27 to 35 s each on 4 vCPUs (Intel Xeon), summing to 6.2 min.", "r²SCAN+rVV10 single point, 252 runs (32 atoms): from 17 s (32 k-points) to 99 s (50 k-points) on 16 vCPUs, summing to 3.7 h.", "Together these used 60 vCPU-hours."]}}